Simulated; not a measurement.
{"title": "Ligand's decomposition on a metal, on bare Rh(111): first Me is adsorbed alone; and in this step it breaks at its C–H bond", "sort": "ligand's decomposition on a metal", "process": "Steps of this sort occur in chemical vapour and atomic layer deposition. These molecules and this surface are one of many combinations that were calculated for comparison, and need not be a working process.", "equation": "Me* → CH₂* + H*", "notation": "A star marks what is bound to the surface.", "surface": "bare Rh(111), carrying the product of CH₄ → Me* + H", "molecules": ["CH₄, methane"], "series": [{"series": "on several surfaces: first Me is adsorbed alone; and in this step it breaks at its C–H bond", "what_changes": "the surface", "here": "bare Rh(111)"}, {"series": "on bare Rh(111): first L is adsorbed alone; and in this step it breaks at its C–H bond", "what_changes": "the ligand L", "here": "Me"}], "method": {"slab": "The slab was cut from the bulk crystal, with 4 atomic layers. The lowest 2 are held at the bulk's places. The cell has r²SCAN+rVV10's own lattice constants. For this record DFT relaxed all but the 32 held atoms of the slab's 68 (Rh₆₄CH₃), in a periodic cell of 10.71 by 10.71 Å at 120° (0.99 nm²) that is 22.5 Å high.", "dft": "Plane-wave PAW DFT in our DFT code, with a cutoff of 510 eV (around which the plane waves fade out), a 3×3 mesh of k-points centred on Γ, Gaussian smearing of 0.2 eV and a dipole correction. Structures were converged on r²SCAN+rVV10's own forces, to 0.03 eV/Å unless a doubt says otherwise, by our optimiser, in which a learned potential only chooses the next point. Each energy is then a single point with a search for lower electronic states, magnetic ones included. That search keeps the metal's magnetic order.", "search": "Paths were searched with the potential PET-MAD (PET-MAD-S 1.6, learned from r²SCAN without spin), with D3(BJ) added. From 9 choices of reacting atoms it relaxed 200 poses with the bonds half made, tried to climb from 12 of them to saddles, and drove the bonds from 20 other starts, and found 13 paths, repeats included. The choices were of these sorts: with the ligand's H brought to a Rh atom bonded to one C and nine Rh; with the ligand's H brought to a Rh atom bonded to nine Rh. A second learned potential made 128 further searches for saddles. The path that is given began as the second potential's proposal. 5 of the lowest paths were then tried in DFT. The record gives one that runs downhill from the gas if there is one, and otherwise the lowest, preferring those without side reactions. Each saddle has a negative curvature in DFT, and was followed down on both sides. A lower path, or another reaction altogether, may exist.", "zero_point_terms": "They are harmonic, from the vibrations of 6 atoms at and around the reacting bonds, with all the others held. Each is for r²SCAN+rVV10's own states, and needn't suit a method whose value is between others.", "warnings": "The optimiser's points go through the program's interface for dynamics, which can warn of a trajectory's energy whenever the search jumps to an unrelated structure. A real change of electronic state at a given structure shows against its single point, and is then listed as a doubt."}, "known_errors": ["This sort of step passed our check against measurements. Against 3 measured barriers to breaking a C–H bond of an alkyl or of formate, on Cu and Al, with zero-point terms added, r²SCAN+rVV10 was off by 0.17 eV on average (16% of their mean size), and too low in each. On the same structures the error was 0.20 eV (19%) in rev-vdW-DF2, 0.23 eV (22%) in RPBE. Of 2 differences over 0.3 eV between those cases, r²SCAN+rVV10 had the right sign in 2, and was off by 0.21 eV (30%) on average. One reference rests on a desorption peak with an assumed prefactor, and no other bond or metal was checked.", "In 97 random steps of this kind, searched with one potential, a second search with twice the tries found a path more than 0.1 eV lower, or one with no barrier, in 16, where barriers averaged 0.9 eV. Three slower ones hadn't ended, and neither search can find a mechanism that wasn't among its routes.", "On our structures, mostly of non-metals, VASP's single points repeated 133 of r²SCAN+rVV10's barriers to 0.008 eV on average (1% of their mean size), and 159 reaction energies to 0.012 eV (1%). A finer k-mesh moved such values by under 0.01 eV on average (under 1%), and by 0.17 eV at most.", "Energies are electronic ones, extrapolated to no smearing, with no zero-point, thermal or entropy terms and no spin–orbit coupling. They hold for this slab and coverage, and the slab's size wasn't varied for this case."], "doubts": ["Some of these results are doubtful; see the notes after them."], "reacting_bonds": {"site_and_mechanism": "with the ligand's H brought to a Rh atom bonded to nine Rh", "bonds_to_break": ["C65–H67"], "pairs_that_the_search_drew_together": ["H67–Rh56"], "bonds_free_to_break_or_stay": ["C65–Rh55"]}, "outcome": "One saddle was found on the path.", "values": [{"quantity": "barrier", "definition": "The energy of the saddle less that of the surface before the step.", "eV": {"r²SCAN+rVV10": 0.41, "rev-vdW-DF2": 0.41, "RPBE": 0.44}, "agreement": "The slab's 2 methods with dispersion span 0.00 eV, or 0% of r²SCAN+rVV10's value.", "zero_point_term_to_add_eV": {"r²SCAN+rVV10": -0.11}}, {"quantity": "reverse barrier", "definition": "The energy of the saddle less that of the path's end.", "eV": {"r²SCAN+rVV10": 0.56, "rev-vdW-DF2": 0.52, "RPBE": 0.51}, "agreement": "The slab's 2 methods with dispersion span 0.04 eV, or 7% of r²SCAN+rVV10's value.", "zero_point_term_to_add_eV": {"r²SCAN+rVV10": 0.03}}, {"quantity": "reaction energy", "definition": "The energy of the path's end less that of the surface before the step. It's negative where the step releases energy. The product is the minimum in which this path ends, and may not be the lowest.", "eV": {"r²SCAN+rVV10": -0.15, "rev-vdW-DF2": -0.12, "RPBE": -0.07}, "zero_point_term_to_add_eV": {"r²SCAN+rVV10": -0.14}}], "rate_constants": {"about": "log₁₀ of rates in s⁻¹ over one saddle at one site, by harmonic transition-state theory. Each takes its method's energies, and r²SCAN+rVV10's quantum vibrations of the atoms that the zero-point terms cover, with those under 50 cm⁻¹ raised to that. The spread is that of the methods with dispersion. It isn't the whole error, since tunnelling, other paths, anharmonic motion and the other atoms' entropy are left out. None is given where a barrier is too low for the theory, or from a molecule that the method binds by under 3kT. They haven't been checked against measurements, and aren't rates of growth or etching.", "tables": [{"of": "From the surface before the step over the saddle.", "rates": [{"celsius": 100, "log10_per_second": {"r²SCAN+rVV10": 8.7, "rev-vdW-DF2": 8.7, "RPBE": 8.3}, "spread_in_decades": 0.0}, {"celsius": 200, "log10_per_second": {"r²SCAN+rVV10": 9.6, "rev-vdW-DF2": 9.6, "RPBE": 9.3}, "spread_in_decades": 0.0}, {"celsius": 300, "log10_per_second": {"r²SCAN+rVV10": 10.2, "rev-vdW-DF2": 10.2, "RPBE": 9.9}, "spread_in_decades": 0.0}, {"celsius": 400, "log10_per_second": {"r²SCAN+rVV10": 10.6, "rev-vdW-DF2": 10.6, "RPBE": 10.4}, "spread_in_decades": 0.0}]}, {"of": "Backwards from the path's end over the saddle.", "rates": [{"celsius": 100, "log10_per_second": {"r²SCAN+rVV10": 5.0, "rev-vdW-DF2": 5.5, "RPBE": 5.7}, "spread_in_decades": 0.5}, {"celsius": 200, "log10_per_second": {"r²SCAN+rVV10": 6.8, "rev-vdW-DF2": 7.1, "RPBE": 7.3}, "spread_in_decades": 0.3}, {"celsius": 300, "log10_per_second": {"r²SCAN+rVV10": 7.9, "rev-vdW-DF2": 8.2, "RPBE": 8.4}, "spread_in_decades": 0.3}, {"celsius": 400, "log10_per_second": {"r²SCAN+rVV10": 8.7, "rev-vdW-DF2": 9.0, "RPBE": 9.1}, "spread_in_decades": 0.3}]}]}, "notes": ["The search met a form of the surface 0.14 eV below the one that it began from, and energies count from the lower. A state that doesn't share that form may be too high by about as much.", "A separate search over sites and conformers found no product of this equation alone that lies more than 0.05 eV below this path's.", "In rev-vdW-DF2 the atoms' moments differ much from r²SCAN+rVV10's in the surface before the step, the saddle and the path's end.", "In RPBE the atoms' moments differ much from r²SCAN+rVV10's in the surface before the step, the saddle and the path's end."], "states": {"about": "All of these are r²SCAN+rVV10's, unless a key names another method. An atom's number is its place in the cell, and a bonded neighbour is any atom within about 1.3 times the sum of the covalent radii, which at a saddle can be a mere contact. Energies count from the surface before the step, with any arriving gas far away. An imaginary wavenumber is from DFT's curvature along a direction that the optimiser's model gave, so its size is a lower limit. Stiff vibrations are the harmonic ones above 1300 cm⁻¹, of the atoms around the reacting bonds alone. Atoms' moments are Hirshfeld's. A d band's centre is taken from 10 eV below the Fermi level to 5 eV above. The dipole is the whole cell's, and is positive where its positive end is on top.", "in_order": [{"state": "the surface before the step", "is": "a minimum", "energy_eV": 0.0, "lengths_Å": {"C65–H67": 1.11, "H67–Rh56": 2.12, "C65–Rh55": 2.26}, "stiff_vibrations_per_cm": [1314, 1317, 2775, 2830, 2838], "bonded_neighbours_Å": {"Rh55": "C65 2.26, 9 Rh at 2.65 to 2.71", "Rh56": "C65 2.26, 9 Rh at 2.65 to 2.71", "C65": "H68 1.11, H67 1.11, H66 1.12, Rh60 2.26, Rh55 2.26, Rh56 2.26", "H67": "C65 1.11"}, "bader_charges_e": {"Rh55": 0.05, "Rh56": 0.05, "C65": -0.36, "H67": 0.04}, "moments_muB": {"cell": 0.83, "Rh55": -0.25, "Rh56": -0.25, "C65": -0.01, "H67": 0.0}, "work_function_eV": 4.84, "d_band_centres_from_the_fermi_level_eV": {"Rh55": -2.1, "Rh56": -2.1}, "cell's_moment_by_method_muB": {"r²SCAN+rVV10": 0.8, "rev-vdW-DF2": 0.0, "RPBE": 0.0}, "dipole_e_Å": 0.22}, {"state": "the path's start", "is": "a minimum", "energy_eV": 0.0, "lengths_Å": {"C65–H67": 1.11, "H67–Rh56": 2.12, "C65–Rh55": 2.26}}, {"state": "the saddle", "is": "a saddle", "energy_eV": 0.41, "lengths_Å": {"C65–H67": 1.59, "H67–Rh56": 1.6, "C65–Rh55": 2.05}, "imaginary_wavenumber_per_cm": 816, "stiff_vibrations_per_cm": [1417, 1967, 2439, 3035], "bonded_neighbours_Å": {"Rh55": "C65 2.05, 9 Rh at 2.66 to 2.72", "Rh56": "H67 1.60, C65 2.06, 9 Rh at 2.67 to 2.78", "C65": "H66 1.10, H68 1.15, Rh55 2.05, Rh56 2.06, Rh60 2.27", "H67": "Rh56 1.60"}, "bader_charges_e": {"Rh55": 0.07, "Rh56": 0.06, "C65": -0.34, "H67": 0.01}, "moments_muB": {"cell": 1.04, "Rh55": -0.2, "Rh56": -0.09, "C65": 0.0, "H67": 0.0}, "work_function_eV": 4.85, "dipole_e_Å": 0.21}, {"state": "the path's end", "is": "a minimum", "energy_eV": -0.15, "lengths_Å": {"C65–H67": 3.11, "H67–Rh56": 1.82, "C65–Rh55": 2.01}, "stiff_vibrations_per_cm": [1534, 2056, 3046], "bonded_neighbours_Å": {"Rh55": "C65 2.01, 9 Rh at 2.66 to 2.74", "Rh56": "H67 1.82, C65 2.01, 9 Rh at 2.67 to 2.77", "C65": "H66 1.10, H68 1.20, Rh55 2.01, Rh56 2.01, Rh60 2.17", "H67": "Rh56 1.82, Rh53 1.85, Rh52 1.86"}, "bader_charges_e": {"Rh55": 0.07, "Rh56": 0.13, "C65": -0.37, "H67": -0.17}, "moments_muB": {"cell": 0.93, "Rh55": -0.19, "Rh56": -0.15, "C65": 0.01, "H67": 0.0}, "work_function_eV": 4.97, "dipole_e_Å": 0.15, "other_bonds_since_the_reactants": "Rh52–H67 and Rh53–H67 formed"}]}, "structures": {"about": "Positions in Å of the reacting groups and the atoms that hold them, with the vacuum along +z. The slab is periodic in its plane, so two bonded atoms may be printed a cell apart. The minima and saddles are r²SCAN+rVV10's.", "the path's start": "Rh52 1.33 3.87 12.50; Rh53 2.67 6.19 12.50; Rh55 5.36 1.53 12.54; Rh56 4.00 3.87 12.54; Rh60 6.71 3.87 12.54; C65 5.36 3.09 14.16; H66 5.36 2.07 14.60; H67 4.47 3.61 14.59; H68 6.25 3.61 14.59", "the saddle": "Rh52 1.33 3.88 12.50; Rh53 2.67 6.20 12.50; Rh55 5.37 1.56 12.56; Rh56 3.99 3.89 12.64; Rh60 6.74 3.89 12.54; C65 5.25 3.01 14.01; H66 4.98 2.46 14.92; H67 4.04 4.02 14.23; H68 6.12 3.68 14.37", "the path's end": "Rh52 1.34 3.86 12.53; Rh53 2.69 6.21 12.53; Rh55 5.37 1.55 12.59; Rh56 4.04 3.86 12.62; Rh60 6.74 3.89 12.56; C65 5.30 3.03 13.95; H66 4.92 2.75 14.93; H67 2.68 4.66 13.54; H68 6.28 3.63 14.28"}, "notes_on_the_results": {"doubts": ["In r²SCAN+rVV10 this slab is slightly lower with weak magnetic moments, which are probably an artefact of the functional."]}, "run_times": ["search for the lowest product with the learned potential PET-MAD and D3(BJ), 2 runs (68 to 69 atoms): 76 to 187 s each on 16 vCPUs (AMD EPYC, Intel Xeon).", "first guesses at the step's saddles with the learned potential PET-MAD and D3(BJ), 2 runs (68 to 69 atoms): 194 to 214 s each on 16 vCPUs (AMD EPYC).", "relaxations with a learned potential, and not DFT, 2 runs (68 atoms): 16 to 20 s each on one shared H100.", "checks of the proposed structures with the learned potential PET-MAD and D3(BJ), 3 runs (68 to 69 atoms): 18 to 57 s each on 8 vCPUs (AMD EPYC).", "r²SCAN+rVV10 relaxation in our DFT code, with the learned potential PET-MAD choosing the steps, 10 runs (64 to 68 atoms): 109 to 1,460 s each on 16 vCPUs (AMD EPYC, Intel Xeon).", "r²SCAN+rVV10 single point in our DFT code, with a search for lower electronic states, 13 runs (64 to 68 atoms): 310 to 2,394 s each on 16 vCPUs (AMD EPYC, Intel Xeon).", "r²SCAN+rVV10 relaxation of a molecule in our DFT code, with the learned potential PET-MAD choosing the steps (5 atoms): 12 s on 8 vCPUs (AMD EPYC).", "r²SCAN+rVV10 single point of a molecule in our DFT code, with a search for lower electronic states (5 atoms): 13 s on 8 vCPUs (AMD EPYC).", "search for the step's paths with the learned potential PET-MAD and D3(BJ) (68 atoms): 1,668 s on 16 vCPUs (AMD EPYC).", "searches for saddles and their ends with a learned potential, and not DFT, 3 runs (68 atoms): 6 to 30 s each on one shared H100.", "turning groups about their bonds, with no energies: 3 s on 4 vCPUs (AMD EPYC).", "r²SCAN+rVV10 search for saddles and their ends in our DFT code, with the learned potential PET-MAD choosing the steps (68 atoms): 5,232 s on 16 vCPUs (AMD EPYC).", "rev-vdW-DF2 single point in our DFT code, with a search for lower electronic states (68 atoms): 209 s on 16 vCPUs (AMD EPYC).", "RPBE single point in our DFT code, with a search for lower electronic states (68 atoms): 488 s on 16 vCPUs (AMD EPYC).", "rev-vdW-DF2 single points on 2 structures in our DFT code, with a search for lower electronic states (68 atoms): 650 s on 16 vCPUs (AMD EPYC).", "RPBE single points on 2 structures in our DFT code, with a search for lower electronic states (68 atoms): 329 s on 16 vCPUs (AMD EPYC).", "r²SCAN+rVV10 force constants by finite differences in our DFT code, 3 runs (68 atoms): 3,330 to 4,549 s each on 16 vCPUs (AMD EPYC 9755, Intel Xeon)."]}